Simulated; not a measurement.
{"formula": "CsAcMgTe3", "space_group": "P2_1/m", "property": "relaxed structure and formation energy", "method": {"name": "r²SCAN+rVV10", "program": "dft", "known_error": "On compounds with a large volume per atom in our tests, it missed measured formation enthalpies by 0.06 eV per atom and volumes by 1.7% on average."}, "notes": ["A learned potential took the relaxation's first steps, and DFT finished it. No distortion of lower symmetry was looked for, except any that an order of spins or orbitals brings, so the crystal may be unstable against one.", "The values with spin–orbit coupling rest on a further run, with no atom moved. All the others leave it out.", "The hull is built from a list of measured and predicted phases of these elements, in the same method. Most of those were relaxed by a learned potential and then loosely by DFT, which in a few left the potential's cell as it was.", "A label such as Te1 counts that element's sites, in the structure's order.", "The formation energy is relative to bcc Cs, hcp Mg, fcc Ac and trigonal Te.", "Our list of phases has no other structure of this formula, so none was compared.", "Actinium has no stable isotope, so this crystal is radioactive.", "The gap in r²SCAN+rVV10 is typically 20 to 30% too narrow, by our tests.", "With spin–orbit coupling a gap in r²SCAN+rVV10 is usually too narrow, so it needn't be nearer the real one than the gap without."], "values": {"formation_energy_eV_per_atom": -1.504, "energy_above_hull_meV_per_atom": 40, "cohesive_energy_eV_per_atom": 3.83, "band_gap_eV": 2.34, "gap_is_direct": true, "least_direct_gap_eV": 2.34, "density_g_per_cm3": 4.87, "volume_Å3_per_atom": 43.57, "magnetic_order": "none", "formation_energy_with_spin_orbit_eV_per_atom": -1.497, "band_gap_with_spin_orbit_eV": 2.11, "least_direct_gap_with_spin_orbit_eV": 2.11, "dimensions_of_bonding": 3, "is_polar": false, "nearest_neighbours_Å": {"Mg–Te": 2.75, "Ac–Te": 3.29, "Cs–Te": 3.84}, "neighbours": {"Cs": "7 Te at 3.84 to 4.03 Å", "Mg": "4 Te (1 at 2.75, 1 at 2.83 and 2 at 2.86 Å) [MgTe₄ tetrahedron, angles 106 to 113°]", "Ac": "6 Te at 3.29 to 3.47 Å [AcTe₆ octahedron, angles 86 to 96°]", "Te1": "1 Mg at 2.75 Å, 2 Ac at 3.33 Å and 3 Cs (2 at 3.93 and 1 at 3.94 Å)", "Te2": "3 Ac (1 at 3.29 and 2 at 3.31 Å) and 2 Cs at 3.84 Å", "Te3": "3 Mg (1 at 2.83 and 2 at 2.86 Å), 1 Ac at 3.47 Å and 2 Cs at 4.03 Å"}, "shortest_distances_of_other_pairs_Å": {"Mg–Mg": 3.45}, "lowest_mixture_of_other_formulas": [{"formula": "Cs2Mg3Te4", "space_group": "Ibam", "share_of_atoms": 0.5, "formation_energy_eV_per_atom": -1.228, "structure_is_from": "OQMD"}, {"formula": "Ac2Te3", "space_group": "Pnma", "share_of_atoms": 0.278, "formation_energy_eV_per_atom": -1.921, "structure_is_by_analogy": true}, {"formula": "CsAcTe2", "space_group": "R-3m", "share_of_atoms": 0.222, "formation_energy_eV_per_atom": -1.78, "structure_is_by_analogy": true}], "energy_above_that_mixture_meV_per_atom": 40}, "structure": {"cell": {"a": 10.425, "b": 4.776, "c": 10.926, "beta": 106.06}, "sites": [["Cs", "2e", 0.2054, 0.25, 0.2399], ["Mg", "2e", 0.081, 0.25, 0.6074], ["Ac", "2e", 0.6728, 0.25, 0.1388], ["Te", "2e", 0.105, 0.25, 0.8642], ["Te", "2e", 0.5351, 0.25, 0.8294], ["Te", "2e", 0.8087, 0.25, 0.4665]], "relaxed_in": "r²SCAN+rVV10", "before_relaxation": {"source": "a calculated one from the Alexandria database", "space_group": "P2_1/m", "cell": {"a": 10.652, "b": 4.803, "c": 11.26, "beta": 107.38}, "sites": [["Cs", "2e", 0.2039, 0.25, 0.2333], ["Mg", "2e", 0.0812, 0.25, 0.6059], ["Ac", "2e", 0.6699, 0.25, 0.1423], ["Te", "2e", 0.111, 0.25, 0.8587], ["Te", "2e", 0.5376, 0.25, 0.8371], ["Te", "2e", 0.8092, 0.25, 0.4657]]}}, "notes_on_the_results": {"notes": ["Through its 4 Te, Mg shares edges with 2 Mg and 2 Ac, and corners with 2 Mg (Mg–Te–Mg 113°) and 1 Ac. Through its 6 Te, Ac shares edges with 2 Mg and 4 Ac, and a corner with 1 Mg. That count leaves out Cs.", "No moments survive from a start with parallel spins.", "The band gap is direct, at Γ. The valence bands are as high at the zone-boundary point k = (0, 0, 0.5), to within 0.01 eV. Here k is in the reciprocal axes of the conventional cell."]}, "run_times": {"relaxation_and_ground_state": ["The learned potential PET-MAD, first guess at the structure, which DFT may not use (12 atoms): 11 s on 4 vCPUs (AMD EPYC).", "r²SCAN+rVV10 single point, 2 runs (12 atoms): 49 s (12 k-points) and 2.6 min (24 k-points, spin-polarised) on 4 vCPUs (Intel Xeon).", "r²SCAN+rVV10 relaxation, 2 runs (12 atoms): 37 s (72 k-points, 2 steps) and 2.1 min (24 k-points, 11 steps) on 16 vCPUs (Intel Xeon).", "r²SCAN+rVV10 single point with band energies (12 atoms, 24 k-points, bands at 61 k-points): 40 s on 16 vCPUs (AMD EPYC).", "r²SCAN+rVV10 single point with band energies (12 atoms, 24 k-points, bands at 12 k-points): 76 s on 4 vCPUs (Intel Xeon).", "r²SCAN+rVV10+SOC single point with band energies, 2 runs (12 atoms, 12 k-points): 1.7 min (bands at 13 k-points) and 19 min (with a search for the band edges over many further k-points) on 16 vCPUs (Intel Xeon).", "Together these used 6.7 vCPU-hours."]}}